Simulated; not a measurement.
{"formula": "Y6C2Te3Se", "space_group": "C2/m", "property": "electric field gradients and quadrupole couplings", "method": {"name": "r²SCAN", "program": "dft", "known_error": "In our tests on 74 crystals, 83 quadrupole couplings of various elements lay typically 10% from the measured ones, and within 25% four times in five, though small ones can be far off."}, "notes": ["The gradients are for atoms at rest. Vzz is the tensor's principal value of largest size. A site's number counts its element's sites in the structure's order.", "Spin–orbit coupling is left out, which can move the gradients at and beside Te. In our tests it moved some heavy elements' by next to nothing, and Bi's in Bi₂Se₃ by over half."], "structure": {"cell": {"a": 18.029, "b": 3.944, "c": 8.38, "beta": 105.98}, "sites": [["Y", "4i", 0.172, 0, 0.6392], ["Y", "4i", 0.1816, 0, 0.0519], ["Y", "4i", 0.4703, 0, 0.2437], ["C", "4i", 0.3296, 0, 0.164], ["Te", "2a", 0, 0, 0], ["Te", "4i", 0.342, 0, 0.6657], ["Se", "2c", 0, 0, 0.5]], "relaxed_in": "r²SCAN", "starting_structure": "a calculated one from the Alexandria database"}, "values": {"sites": {"Y1": {"Vzz_1e21_V_per_m2": 4.98, "asymmetry": 0.36}, "Y2": {"Vzz_1e21_V_per_m2": 2.89, "asymmetry": 0.75}, "Y3": {"Vzz_1e21_V_per_m2": -5.22, "asymmetry": 0.29}, "C": {"Vzz_1e21_V_per_m2": -0.53, "asymmetry": 0.04, "Vzz_axis": "towards a neighbouring Y"}, "Te1": {"Vzz_1e21_V_per_m2": 9.98, "asymmetry": 0.06}, "Te2": {"Vzz_1e21_V_per_m2": 8.87, "asymmetry": 0.22}, "Se": {"Vzz_1e21_V_per_m2": 4.92, "asymmetry": 0.42}}}, "ground_state": {"method": "r²SCAN", "program": "dft", "energy_above_hull_meV_per_atom": 0, "magnetic_order": "none"}, "notes_on_the_results": {"notes": ["By Löwdin's projections, C's p orbital along the axis of Vzz holds 1.19 electrons, and the two across it 1.16 each on average. These counts move charge from anions to cations, so they compare only between sites with like neighbours, and to about 0.03 electron. In our tests an imbalance of under 0.2 electron followed the gradient poorly.", "At Y1, Y2, Y3, Te1, Te2 and Se, a coarser mesh of k-points may change the gradient by up to a quarter, or by 0.04 × 10²¹ V/m² where it is small."]}, "run_times": {"this_property": ["r²SCAN single point with electric field gradients, 2 runs (12 atoms): 17 s (405 k-points) and 27 s (756 k-points) on 16 vCPUs (AMD EPYC).", "r²SCAN single point (12 atoms, 405 k-points): 20 s on 16 vCPUs (AMD EPYC).", "Together these used 17 vCPU-minutes."]}}